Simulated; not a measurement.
{"formula": "CuAuCl4", "space_group": "C2/c", "property": "band gap", "method": {"name": "HSE06, without phonons or spin–orbit coupling, but for the values that name the coupling", "program": "dft", "known_error": "In our one test on a compound with trivalent Cu, Ag or Au, the mixed-valent AgO, HSE06's gap was a few tenths of an eV narrower than the measured one, though it often overstates other metals' gaps between d levels."}, "notes": ["If this gap lies between the filled and the empty d levels of Au and Cu, HSE06 may overstate it, since in pyrite it sets such levels over 1 eV farther apart than GW does (Zhang and Jiang, 2021, Front. Chem. 9, 747972).", "HSE06's band edges were sought on its k-mesh, at points where the ground state's bands lie at or near their edges, and where its own levels pointed to a narrower gap. So a place that symmetry doesn't fix is usually taken from those bands, and is only rough.", "The change that spin–orbit coupling makes to the gap is from HSE06 made self-consistent with it.", "Coordinates of k are in the reciprocal axes of the conventional cell.", "The remaining notes are on the crystal's structure and ground state.", "r²SCAN binds monovalent Cu in halides too weakly against divalent Cu and the metal, by 0.3 to 0.5 eV for each Cu atom in our tests against measurement. So it makes the real CuCl, CuBr and CuI unstable, and halides with less Cu too stable."], "caution": "The crystal's structure or ground state is in some doubt; see the notes after the results.", "structure": {"cell": {"a": 9.544, "b": 6.706, "c": 9.416, "beta": 91.4}, "sites": [["Cu", "4e", 0, 0.0378, 0.25], ["Au", "4c", 0.25, 0.25, 0], ["Cl", "8f", 0.0156, 0.2518, 0.0653], ["Cl", "8f", 0.1832, 0.1764, 0.7651]], "relaxed_in": "r²SCAN+rVV10", "starting_structure": "a calculated one from the Alexandria database"}, "values": {"band_gap_eV": 1.48, "gap_type": "indirect, but nearly direct", "valence_top_at": "zone-boundary point k = (1, 0, 0)", "conduction_bottom_at": "near k = (0.83, 0, −0.44)", "least_direct_gap_eV": 1.51, "least_direct_gap_at": "near k = (1, 0.14, 0)", "band_gap_with_spin_orbit_eV": 1.52, "least_direct_gap_with_spin_orbit_eV": 1.55}, "ground_state": {"method": "r²SCAN+rVV10", "program": "dft", "energy_above_hull_meV_per_atom": 37, "band_gap_eV": 0.65, "band_gap_with_spin_orbit_eV": 0.68, "magnetic_order": "none"}, "notes_on_the_results": {"notes": ["In hindsight, the test on AgO probably shows no error of HSE06's.", "The remaining notes are on the crystal's structure and ground state.", "The crystal's relaxation moved far from the starting structure.", "Started from a learned potential's guess instead, DFT relaxes the crystal into another form, with space group C2/c and 22.97 Å³ per atom, which is 20 meV per atom lower.", "Another structure of this formula, one from Alexandria in space group C2/c too but with its atoms arranged differently, lies 20 meV per atom below the crystal."]}, "run_times": {"this_property": ["HSE06 single point with band energies, 2 runs (12 atoms): 18 s (16 k-points, bands at 2 k-points) and 46 s (63 k-points, bands at 8 k-points) on 16 vCPUs (Intel Xeon).", "HSE06+SOC single point with band energies (12 atoms, 16 k-points, bands at 2 k-points): 54 s on 16 vCPUs (AMD EPYC).", "Together these used 31 vCPU-minutes."]}}